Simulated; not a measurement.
{"formula": "Ca2LaIrO6", "space_group": "P2_1/c", "property": "orbital make-up of the electronic states", "method": {"name": "r²SCAN, with Löwdin's projections of the states", "program": "our DFT code", "known_error": "In our tests on 61 crystals, our DFT code and VASP agreed within 0.05 eV on a centre and 1 point on a share nine times in ten, but another choice of orbitals often changes a share by 10 to 60% of itself, and typically moves a centre by 0.1 eV, or by 0.3 for an early metal's d and 0.7 for a metal's p."}, "notes": ["Our DFT code projects the states on free atoms' orbitals, made orthogonal by Löwdin's method, and our own script averages over energy, so counts and shares are approximate.", "A shell's centre is the mean energy of the middle 80% of its filled states, over all its element's atoms, and its marks are the means around their 10% and 90% points. Its count includes its share of the bonds, so a formally empty shell has one too.", "What a shell has below the lowest energy that is counted, as in the 2s bands of N, O and F, is left out, so its count can be short.", "Energies are from the Fermi level, and states are counted down to −12 eV. A shell may have gaps between its marks, so its centre is a mean and needn't be a level. Weight in a distant band can pull a mark far out, and the centre too.", "Densities of states are of both spins, and are converged to about 5%, except beside narrow peaks and in dips. Those at the Fermi level are averaged over about 0.1 eV, so beside a steep edge they take in its tail.", "The rest of the states lies in shells that aren't named, such as most elements' outer s, or in no orbital, as between the atoms. Most metals' empty p shells aren't projected on, so their neighbours' counts and shares take in part of that weight.", "The empty d shell of Ca is projected on for the shares, and not for the counts.", "The d shells of Ca and La are wide enough to take in part of the neighbours' states, so their weight in the filled states and at the Fermi level can be too high.", "The f shell of La is empty in the free atom, so its count is mixed in from other states, and its weight in the filled states and at the Fermi level depends much on the projection.", "These states are calculated without spin–orbit coupling, which would split Ir 5d.", "The remaining notes are on the crystal's structure and ground state.", "Without a U, r²SCAN can turn an insulating oxide or halide with moments into a metal.", "The magnetic orders were compared without spin–orbit coupling, which is strong on Ir, and can change which is lowest.", "r²SCAN can give a metal moments that are too large, or that the real one lacks, and can choose the wrong order."], "caution": "The crystal's structure or ground state is in some doubt; see the notes after the results.", "values": {"filled_shells": {"La 5d": {"electrons_per_atom": 1.3, "centre_eV": -3.94, "lower_mark_eV": -6.4, "upper_mark_eV": -1.7}, "La 4f": {"electrons_per_atom": 0.3, "centre_eV": -2.8, "lower_mark_eV": -5.3, "upper_mark_eV": -1.0}, "Ir 5d": {"electrons_per_atom": 6.3, "centre_eV": -4.52, "lower_mark_eV": -6.6, "upper_mark_eV": -0.5}, "O 2p": {"electrons_per_atom": 5.0, "centre_eV": -3.45, "lower_mark_eV": -6.0, "upper_mark_eV": -1.7}}, "states_at_the_fermi_level_per_eV_per_atom": 0.062, "mean_states_per_eV_per_atom_in_ranges_from_the_fermi_level": {"−1.5 to 0 eV": 0.27, "−0.3 to 0 eV": 0.26, "0 to 0.3 eV": 0.089, "0 to 1.5 eV": 0.13}, "shares_at_the_fermi_level_percent": {"Ir 5d": 55, "O 2p": 36, "La 5d": 3, "Ca 3d": 2, "La 4f": 1, "the rest": 3}, "states_at_the_fermi_level_per_eV_per_atom_of_its_element": {"Ca 3d": 0.007, "La 5d": 0.018, "La 4f": 0.007, "Ir 5d": 0.34, "O 2p": 0.037}}, "structure": {"cell": {"a": 5.609, "b": 5.961, "c": 9.98, "beta": 124.78}, "sites": [["Ca", "4e", 0.244, 0.0519, 0.7341], ["La", "2a", 0, 0, 0], ["Ir", "2d", 0.5, 0, 0.5], ["O", "4e", 0.1558, 0.0732, 0.2744], ["O", "4e", 0.2511, 0.6705, 0.0464], ["O", "4e", 0.4235, 0.2302, 0.0785]], "relaxed_in": "r²SCAN", "starting_structure": "a guess, made by putting other elements into a known structure and scaling its cell"}, "ground_state": {"method": "r²SCAN", "program": "our DFT code", "energy_above_hull_meV_per_atom": 91, "magnetic_order": "ferromagnetic", "kind_of_order_is_decided_in_this_method": false}, "notes_on_the_results": {"notes": ["Within 1.5 eV of the Fermi level the density of states, per eV and atom and averaged over about 0.1 eV, is highest (0.60) at +0.45 eV. It stays above half of that from +0.28 to +0.58 eV. Within 1.5 eV of the Fermi level it is lowest (0.000) at the upper end of that range.", "The remaining notes are on the crystal's structure and ground state.", "The crystal's relaxation moved far from the starting structure.", "The magnetic order is undecided, since the lowest states are too close to rank with confidence.", "The gap depends on the order: in r²SCAN and on the same k-points, another state, with opposed spins and no net moment, has a gap of 0.41 eV.", "Spin–orbit coupling takes the ground state's density of states at the Fermi level from 0.06 to 0.11 per eV per atom.", "By the formula's charges, its Ir has four 5d electrons, and in an octahedron spin–orbit coupling usually leaves such an ion with no moment (J = 0). So the real crystal may well have no moments on Ir, and no order of them. In our tests K₂OsBr₆ and Ba₂YIrO₆ kept their moments even with the coupling, though both are really non-magnetic (Warzanowski et al., doi:10.1103/PhysRevB.108.125120, 2023; and Hammerath et al., arXiv:1707.06027, 2017)."]}, "run_times": {"this_property": ["Our DFT code, r²SCAN single point with density of states, 2 runs (20 atoms, 210 k-points, 1,056-point k-mesh for the density of states, spin-polarised): 2.4 to 6.2 min each on 16 vCPUs.", "Of these, the runs added for the analysis of the shells (methods run: r²SCAN) used 99 vCPU-minutes.", "Of these, the runs added for the analysis of the Fermi level (methods run: r²SCAN) used 38 vCPU-minutes.", "A calculation may also rest on runs that weren't added for it."]}}